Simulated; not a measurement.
{"title": "As₂(g) → As₂*, on GaAs(001)-β2(2×4)", "sort": "adsorption of a growth species", "process": "epitaxy on GaAs from the vapour, or its doping, pretreatment or contamination", "equation": "As₂(g) → As₂*", "surface": "GaAs(001)-β2(2×4): two As dimers on top and one in a trench. It is clean. In the equation, * marks a group on the surface.", "molecules": ["diarsenic"], "series": [{"series": "adsorption of a growth species, as the reaction changes (crystal: GaAs; face: (001)-β2(2×4); cover: none)", "what_changes": "the reaction", "here": "As₂(g) → As₂*"}, {"series": "adsorption of a growth species, as the face changes (reaction: As₂(g) → As₂*; crystal: GaAs; cover: none)", "what_changes": "the face", "here": "(001)-β2(2×4)"}, {"series": "adsorption of a growth species, as the crystal changes (reaction: As₂(g) → As₂*; face: (001)-β2(2×4); cover: none)", "what_changes": "the crystal", "here": "GaAs"}], "method": {"slab": "The slab has 7 atomic layers, and was built at the bulk's r²SCAN+rVV10 lattice constants. Its lowest two layers are held, as is the underside's ending of H on three dangling bonds in four. The top's reconstruction and cover were chosen, and weren't tested against others. For this record DFT relaxed all but the 56 held atoms of the slab's 124 (Ga₄₄As₅₆H₂₄), in a periodic cell of 15.97 by 15.97 Å at 90° (2.55 nm²) that is 25 Å high.", "dft": "Plane-wave PAW DFT in our DFT code, with a cutoff of 510 eV (around which the plane waves fade out), the single k-point (0.25, 0.25), Gaussian smearing of 0.02 eV and a dipole correction. Each gas is one molecule in a box, at the same cutoff. Structures were converged on r²SCAN+rVV10's own forces, to 0.03 eV/Å unless a doubt says otherwise, by our optimiser, in which a learned potential only chooses the next point. Each energy is then a single point with a search for lower electronic states, magnetic ones included. The values in HSE06-D3(BJ), rev-vdW-DF2, RPBE and ωB97M-V are such single points on r²SCAN+rVV10's structures, and not those methods' own minima or saddles. RPBE has no dispersion term, so can put a state that dispersion binds, as it does a large adsorbed molecule, far too high.", "search": "Where a state's sites or forms were searched, that was done with the potential PET-MAD (PET-MAD-S 1.6, learned from r²SCAN without spin), with D3(BJ) added. DFT relaxed the lowest few, and its lowest is given, passing over any that were seen to have split or swapped atoms. A lower form may exist. Further starts, with the molecule across two opened dimers, were built by rule. The potential also began with the molecule inside the surface's bonds, and from the forms that like molecules took on like faces."}, "known_errors": ["This sort of step hasn't been checked against measurements. Where 17 of our saddles' energies from the gas were set against experiments, mostly for small molecules on silicon and metals, r²SCAN+rVV10 was off by 0.38 eV on average (70% of their mean size), and too low in 16. On the same structures the error was 0.30 eV (55%) in rev-vdW-DF2, 0.28 eV (51%) in RPBE.", "On our structures, mostly of non-metals, VASP's single points repeated 133 of r²SCAN+rVV10's barriers to 0.008 eV on average (1% of their mean size), and 159 reaction energies to 0.012 eV (1%). A finer k-mesh moved such values by under 0.01 eV on average (under 1%), and by 0.17 eV at most.", "Energies are electronic ones, extrapolated to no smearing, with no zero-point, thermal or entropy terms and no spin–orbit coupling. They hold for this slab and coverage, and the slab's size wasn't varied for this case."], "doubts": ["Some of these results are doubtful; see the notes after them."], "values": [{"quantity": "adsorption energy", "definition": "The energy with the molecule in the lowest place that was found, less that of the surface and the molecule apart, so it's negative where it binds. No path from the gas was calculated.", "eV": {"r²SCAN+rVV10": -2.15, "HSE06-D3(BJ)": -2.48, "rev-vdW-DF2": -1.83, "RPBE": -1.13, "ωB97M-V": -1.94}, "agreement": "The slab's 4 methods with dispersion agree on the sign, and span 0.65 eV, or 30% of r²SCAN+rVV10's value. RPBE, without dispersion, has the same sign as r²SCAN+rVV10."}], "states": {"about": "All of these are r²SCAN+rVV10's, unless a key names another method. An atom's number is its place in the cell, and a bonded neighbour is any atom within about 1.3 times the sum of the covalent radii, which at a saddle can be a mere contact. Bader's charges are left out where their basins were doubtful, and on a slab with covalent bonds between like atoms, where their signs can mislead. Löwdin's are on another scale, and are too positive by the electrons that their orbitals miss, as their mean shows. A slab's gap and edges are those of the whole thin slab at its k-points, surface states and underside included, so they aren't the material's own. Those points omit Γ, so they can overstate even the slab's gap, and serve only to compare states. Where a molecule has no bound empty level, its LUMO is a state of its box. The dipole is the whole cell's, and is positive where its positive end is on top.", "each": [{"state": "the surface", "formula": "Ga₄₄As₅₆H₂₄", "forms_relaxed_by_dft": 1, "loewdin_charges_e": {"mean of all atoms": 0.03}, "gap_eV": {"r²SCAN+rVV10": 1.58, "HSE06-D3(BJ)": 2.01}, "band_edges_from_the_vacuum_eV": {"r²SCAN+rVV10": {"highest_filled": -5.35, "lowest_empty": -3.77}, "HSE06-D3(BJ)": {"highest_filled": -5.57, "lowest_empty": -3.55}}, "dipole_e_Å": -0.85}, {"state": "As₂ in the gas", "formula": "As₂", "bonded_neighbours_Å": {"As1": "As2 2.09", "As2": "As1 2.09"}, "loewdin_charges_e": {"As1": 0.06, "As2": 0.06, "mean of all atoms": 0.06}, "homo_lumo_gap_eV": {"r²SCAN+rVV10": 3.47, "HSE06-D3(BJ)": 4.04}}, {"state": "As₂ on the surface", "formula": "Ga₄₄As₅₈H₂₄", "forms_relaxed_by_dft": 10, "bonded_neighbours_Å": {"As125": "As6 2.47, As4 2.47, As126 2.57", "As126": "As3 2.47, As5 2.47, As125 2.57"}, "loewdin_charges_e": {"As125": 0.08, "As126": 0.08, "mean of all atoms": 0.03}, "gap_eV": {"r²SCAN+rVV10": 1.63, "HSE06-D3(BJ)": 2.07}, "band_edges_from_the_vacuum_eV": {"r²SCAN+rVV10": {"highest_filled": -5.38, "lowest_empty": -3.76}, "HSE06-D3(BJ)": {"highest_filled": -5.61, "lowest_empty": -3.53}}, "dipole_e_Å": -0.86, "positions_Å": "As3 4.22 5.84 15.67; As4 7.92 5.83 15.67; As5 4.23 10.13 15.68; As6 7.92 10.14 15.69; As125 7.36 7.98 16.76; As126 4.79 7.98 16.77"}]}, "notes_on_the_results": {"doubts": ["With the molecule on it, the slab's own As3–As5 and As4–As6 parted, so the adsorption energy includes that opening."]}, "run_times": ["relaxations with the learned potential PET-MAD and D3(BJ), 2 runs (126 atoms): 112 to 229 s each on 8 vCPUs (Intel Xeon).", "r²SCAN+rVV10 relaxation in our DFT code, with the learned potential PET-MAD choosing the steps, 11 runs (124 to 126 atoms): 92 to 477 s each on 16 vCPUs (AMD EPYC, Intel Xeon).", "r²SCAN+rVV10 single point in our DFT code, with a search for lower electronic states, 11 runs (124 to 126 atoms): 214 to 800 s each on 16 vCPUs (AMD EPYC, Intel Xeon).", "rev-vdW-DF2 single point in our DFT code, with a search for lower electronic states, 2 runs (124 to 126 atoms): 123 to 129 s each on 16 vCPUs (AMD EPYC).", "RPBE single point in our DFT code, with a search for lower electronic states, 2 runs (124 to 126 atoms): 115 to 126 s each on 16 vCPUs (AMD EPYC).", "HSE06-D3(BJ) single point in our DFT code, with a search for lower electronic states (124 atoms): 35 s on one H200.", "ωB97M-V single point in our DFT code, with a search for lower electronic states (124 atoms): 103 s on one H200.", "r²SCAN+rVV10 relaxation of a molecule in our DFT code, with the learned potential PET-MAD choosing the steps (2 atoms): 14 s on 8 vCPUs (AMD EPYC).", "r²SCAN+rVV10 single point of a molecule in our DFT code, with a search for lower electronic states (2 atoms): 20 s on 8 vCPUs (AMD EPYC).", "rev-vdW-DF2 single point of a molecule in our DFT code, with a search for lower electronic states (2 atoms): 10 s on 8 vCPUs (AMD EPYC).", "RPBE single point of a molecule in our DFT code, with a search for lower electronic states (2 atoms): 8 s on 8 vCPUs (AMD EPYC).", "HSE06-D3(BJ) single point of a molecule in our DFT code, with a search for lower electronic states (2 atoms): 11 s on 8 vCPUs (AMD EPYC).", "ωB97M-V single point of a molecule in our DFT code, with a search for lower electronic states (2 atoms): 32 s on 8 vCPUs (AMD EPYC).", "HSE06-D3(BJ) single point in our DFT code, with a search for lower electronic states (126 atoms): 37 s on one H100.", "ωB97M-V single point in our DFT code, with a search for lower electronic states (126 atoms): 104 s on one H100."]}